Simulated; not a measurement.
{"formula": "C4H4Li2O6", "space_group": "P2_1/c", "property": "electric field gradients and quadrupole couplings", "method": {"name": "r²SCAN+rVV10", "program": "dft", "known_error": "In our tests on 74 crystals, 83 quadrupole couplings of various elements lay typically 10% from the measured ones, and within 25% four times in five, though small ones can be far off."}, "notes": ["The gradients are for atoms at rest. Vzz is the tensor's principal value of largest size. A coupling is the size of eQVzz/h, for the isotope's tabulated quadrupole moment Q (Stone, IAEA, INDC(NDS)-0833, 2021). A site's number counts its element's sites in the structure's order.", "Our tests had no ²H. Where water or a CH₃, NH₃ or NH₄ group turns, a measured coupling is an average, and can be far smaller.", "The remaining notes are on the crystal's structure and ground state.", "The gap in r²SCAN+rVV10 is typically 20 to 30% too narrow, by our tests."], "caution": "Some of these results are doubtful; see the notes after them.", "values": {"sites": {"Li": {"Vzz_1e21_V_per_m2": 0.061, "asymmetry": 0.67, "Vzz_axis": "at 46° to its shortest bond (to O)", "isotope": "7Li", "quadrupole_coupling_size_MHz": 0.059, "highest_NQR_line_MHz": 0.032}, "H1": {"Vzz_1e21_V_per_m2": 2.95, "asymmetry": 0.19, "isotope": "2H", "quadrupole_coupling_size_MHz": 0.204, "highest_NQR_line_MHz": 0.163}, "H2": {"Vzz_1e21_V_per_m2": 2.56, "asymmetry": 0.05, "isotope": "2H", "quadrupole_coupling_size_MHz": 0.177, "highest_NQR_line_MHz": 0.135}, "C1": {"Vzz_1e21_V_per_m2": 4.06, "asymmetry": 0.4}, "C2": {"Vzz_1e21_V_per_m2": 3.31, "asymmetry": 0.38}, "O1": {"Vzz_1e21_V_per_m2": -12.3, "asymmetry": 0.67, "isotope": "17O", "quadrupole_coupling_size_MHz": 7.59, "highest_NQR_line_MHz": 2.12}, "O2": {"Vzz_1e21_V_per_m2": -12.6, "asymmetry": 0.59, "isotope": "17O", "quadrupole_coupling_size_MHz": 7.82, "highest_NQR_line_MHz": 2.22}, "O3": {"Vzz_1e21_V_per_m2": 16.1, "asymmetry": 0.96, "isotope": "17O", "quadrupole_coupling_size_MHz": 10.0, "highest_NQR_line_MHz": 2.66}}}, "structure": {"cell": {"a": 6.453, "b": 4.979, "c": 8.783, "beta": 95.48}, "sites": [["Li", "4e", 0.1264, 0.1576, 0.2645], ["H", "4e", 0.3069, 0.1595, 0.5464], ["H", "4e", 0.4531, 0.6867, 0.6308], ["C", "4e", 0.2404, 0.6653, 0.4274], ["C", "4e", 0.4048, 0.5382, 0.5426], ["O", "4e", 0.125, 0.5123, 0.3426], ["O", "4e", 0.233, 0.5826, 0.9204], ["O", "4e", 0.3306, 0.1876, 0.1181]], "relaxed_in": "r²SCAN+rVV10", "starting_structure": "a measured one from the Crystallography Open Database"}, "ground_state": {"method": "r²SCAN+rVV10", "program": "dft", "energy_above_hull_meV_per_atom": 124, "magnetic_order": "none"}, "notes_on_the_results": {"notes": ["Where the asymmetry is near 1, Vzz's sign and axis say little."]}, "run_times": {"this_property": ["r²SCAN+rVV10 single point with electric field gradients (32 atoms, 150 k-points): 12 s on 16 vCPUs (AMD EPYC)."]}}